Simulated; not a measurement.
{"formula": "RbSrZnCl5", "space_group": "C2/c", "property": "refractive index and optical absorption", "method": {"name": "r²SCAN+rVV10 by independent particles, moved to HSE06's gap, without excitons, local fields, phonons or spin–orbit coupling", "program": "dft", "known_error": "In our tests on 54 crystals with direct gaps over 1.2 eV, it missed the refractive index measured below the gap by 3% on average, while Abbe numbers were about a quarter too high, and absorption near the edge was often only half the measured."}, "notes": ["The onsets rest on HSE06's gap, which is too narrow in such halides, and leave out excitons, which lower a real edge and so take back part of that error. In our tests on five, that gap lay from 1.5 eV under the measured edge of absorption to 0.3 above it.", "The remaining notes are on the crystal's structure and ground state.", "The gap of a halide in r²SCAN+rVV10 is typically 25 to 35% too narrow, by our tests."], "structure": {"cell": {"a": 9.032, "b": 12.286, "c": 9.808, "beta": 112.86}, "sites": [["Rb", "4e", 0, 0.3556, 0.25], ["Sr", "4a", 0, 0, 0], ["Zn", "4e", 0, 0.6852, 0.25], ["Cl", "4e", 0, 0.1021, 0.25], ["Cl", "8f", 0.1232, 0.2109, 0.6344], ["Cl", "8f", 0.17, 0.423, 0.9341]], "relaxed_in": "r²SCAN+rVV10", "starting_structure": "a calculated one from the Alexandria database"}, "values": {"refractive_index_at_long_wavelengths": 1.61, "electronic_permittivity": 2.6, "refractive_index_at_589_nm": 1.63, "refractive_index_at_589_nm_by_polarisation": {"nearly perpendicular to the bc plane": 1.62, "at 7° from c": 1.63, "along b": 1.64}, "birefringence_at_long_wavelengths": 0.016, "birefringence_at_589_nm": 0.016, "abbe_number": 47, "onset_of_direct_absorption_at_1_per_μm_eV": 6.22, "onset_above_band_gap_eV": 0.06, "onset_of_direct_absorption_at_10_per_μm_eV": 6.87, "direct_absorption_at_589_nm_per_μm": 0, "efficiency_of_an_ideal_solar_cell_0.5_μm_thick_by_direct_absorption_percent": 0.0}, "ground_state": {"method": "r²SCAN+rVV10", "program": "dft", "energy_above_hull_meV_per_atom": 56, "magnetic_order": "none"}, "notes_on_the_results": {"notes": ["Every transition is moved up by 0.88 eV, which makes the least direct gap 6.16 eV, as in HSE06. That is also its band gap.", "The transition across r²SCAN+rVV10's least direct gap, at Γ, is allowed: its Kane energy 2|p|²/m is 1.91 eV, as a mean over polarisations. Another strong transition lies only 0.09 eV higher, and isn't counted.", "Some polarisation reaches 1 per μm at 6.17 eV, and at 6.29 eV all of them do, a spread of 0.11 eV. The first polarisation lies at 41° from a and the last along b, 90° apart.", "Up to 13 eV, the mean ε₂, smoothed by 0.1 eV, has peaks of 1.7 at 7.7 eV, 3.7 at 9.0 eV and 3.5 at 11.4 eV."]}, "run_times": {"this_property": ["HSE06 single point with band energies (16 atoms, 12 k-points, bands at 4 k-points): 20 s on 16 vCPUs (Intel Xeon).", "r²SCAN+rVV10 single point with independent-particle optics (16 atoms, 36 k-points, 18-point k-mesh for the optics, 164 bands, k·p interpolation between the k-points): 2.1 min on 4 vCPUs (Intel Xeon).", "r²SCAN+rVV10 single point with independent-particle optics (16 atoms, 36 k-points, 1 k-point for the optics, 58 empty bands): 59 s on 4 vCPUs (Intel Xeon).", "Together these used 18 vCPU-minutes."]}}